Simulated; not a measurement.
{"formula": "Nb2VSb", "space_group": "Ama2", "property": "plasma frequency and Fermi velocity", "method": {"name": "r²SCAN", "program": "The DFT code and BoltzTraP2 26.3.1", "known_error": "In our tests on 28 metals, its plasma frequencies missed the measured ones by 13% in the median and were mostly too high, most of all in the magnets Fe and FeSn, at 1.7 and 2.6 times the measured."}, "notes": ["BoltzTraP2 interpolated the bands from 8138 irreducible k-points. The sums over the Fermi surface are at 300 K, without spin–orbit coupling. The plasma frequency is Drude's, unscreened. All electrons are taken to have one mean free path λ, which isn't calculated. Correlations that make electrons heavier are left out.", "These are the figures of the magnetic order that is given, and can change much with that order."], "caution": "The crystal's structure or ground state is in some doubt; see the notes after the results.", "structure": {"cell": {"a": 5.205, "b": 7.274, "c": 7.311}, "sites": [["Nb", "4a", 0, 0, 0], ["Nb", "4b", 0.25, 0.1236, 0.3702], ["V", "4b", 0.25, 0.3714, 0.1196], ["Sb", "4b", 0.25, 0.2413, 0.7458]], "relaxed_in": "r²SCAN", "starting_structure": "a calculated one from the Open Quantum Materials Database"}, "values": {"plasma_frequency_eV": 1.93, "rms_fermi_velocity_1e5_m_per_s": 2.56, "resistivity_times_mean_free_path_1e-16_ohm_m2": 37.1, "lowest_plasma_frequency_eV": 1.89, "highest_plasma_frequency_eV": 2.0, "resistivity_times_mean_free_path_along_best_axis_1e-16_ohm_m2": 36.4, "resistivity_times_mean_free_path_along_worst_axis_1e-16_ohm_m2": 37.6}, "ground_state": {"method": "r²SCAN", "program": "dft", "energy_above_hull_meV_per_atom": 46, "magnetic_order": "antiferromagnetic", "kind_of_order_is_decided_in_this_method": false}, "notes_on_the_results": {"notes": ["The plasma frequency is 2.00 eV along a, 1.89 along c and 1.89 along b, with a root mean square of 1.93. On their own k-mesh, these sums have 0.37 states per eV and atom at the Fermi level.", "The resistivity times λ is 36.4 × 10⁻¹⁶ Ω m² along a, 37.5 along b and 37.6 along c, with a harmonic mean of 37.1.", "The remaining notes are on the crystal's structure and ground state.", "The magnetic order is undecided, since the lowest states are too close to rank with confidence. Only some starts reach its moments, and DFT often gives such a metal moments that the real one lacks, so this one's may not be real."]}, "run_times": {"this_property": ["r²SCAN single point with band energies, 22 runs (8 atoms, 640 k-points, spin-polarised): from 53 s (bands at 320 k-points) to 90 s (bands at 814 k-points) on 16 vCPUs, summing to 24 min.", "BoltzTraP2, band interpolation and Boltzmann transport, 4 runs (8 atoms, 20 bands): from 5 s (182 irreducible k-points) to 40 s (2,934 irreducible k-points) on 4 vCPUs (AMD EPYC), summing to 59 s.", "BoltzTraP2, band interpolation and Boltzmann transport (8 atoms, 20 bands, 8,138 irreducible k-points): 7.0 min on 32 vCPUs (AMD EPYC).", "Together these used 10 vCPU-hours."]}}